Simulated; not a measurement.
{"formula": "Sr4Fe3InO12", "space_group": "Im-3m", "property": "magnetocrystalline anisotropy and orbital moments", "method": {"name": "r²SCAN with spin–orbit coupling, by second variation with a local stand-in for r²SCAN's exchange–correlation kernel in the spins' response", "program": "dft", "known_error": "On 20 ferromagnetic metals in our tests, given their measured structures and orders, it had the measured easy direction for 15 and the anisotropy constant within a factor of two for 10, but another order can reverse its sign."}, "notes": ["The finest k-mesh has 216 points, with 135 empty bands and a smearing of 0.1 eV.", "By its cubic symmetry the crystal has no anisotropy of second order.", "An element's sites are numbered as they come in the structure.", "The remaining notes are on the crystal's structure and ground state.", "r²SCAN+U can choose the wrong magnetic order, or give one to a crystal that really has none."], "caution": "The crystal's structure or ground state is in some doubt; see the notes after the results.", "values": {"anisotropy_constant_MJ_per_m3": null}, "structure": {"cell": {"a": 7.819}, "sites": [["Sr", "8c", 0.25, 0.25, 0.25], ["Fe", "6b", 0, 0.5, 0.5], ["In", "2a", 0, 0, 0], ["O", "12d", 0.25, 0, 0.5], ["O", "12e", 0.2663, 0, 0]], "relaxed_in": "r²SCAN+U (U = 2.5 eV on Fe)", "starting_structure": "a calculated one from the Alexandria database"}, "ground_state": {"method": "r²SCAN+U", "program": "dft", "energy_above_hull_meV_per_atom": 39, "magnetic_order": "ferromagnetic"}, "notes_on_the_results": {"notes": ["None of the figures below is given as a value, since it is an oxide or a halide that comes out as a metal, which is often false and then spoils the anisotropy.", "Spin–orbit coupling is added to the collinear state by second variation. In r²SCAN the spin moments within atomic spheres are Fe 2.97, O1 0.08, O2 0.08 μB. This calculation leaves out the U, so its moments and gap differ from the ground state's. The net spin moment gives μ₀M = 0.54 T.", "Orbital moments within atomic spheres, in second variation, with the spins along a, and positive where parallel to the atom's spin: Fe 0.005 μB.", "The remaining notes are on the crystal's structure and ground state.", "The Fe ions lie on a symmetry axis and, by a rough count from the net moment, may have their d level partly filled, and no run started from a Jahn–Teller distortion that alternates from ion to ion. So r²SCAN+U could have missed a gap that needs such a distortion, or an order of the orbitals or charges.", "The crystal comes out as a metal with its U, which suits insulators: a U favours moments, and an order of charges or orbitals that would open a gap can be missed."]}, "run_times": {"this_property": ["r²SCAN single point with force-theorem magnetic anisotropy (20 atoms, 6×6×6 k-mesh, spin-polarised): 60 s on 16 vCPUs (AMD EPYC)."]}}